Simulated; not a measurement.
{"formula": "BaSm2PtO5", "space_group": "P4/mbm", "property": "point defect", "of": {"defect": "O vacancy", "site": ["O", "2b", 0, 0, 0.5]}, "method": {"name": "HSE06 supercell at one k-point, with the atoms held where r²SCAN left them after a search in PBEsol, and corrected for its size", "program": "VASP 6.6.1, with our DFT code for the band gap and the permittivities, and pydefect 0.10.1 for the correction", "known_error": "Seven anion vacancies' levels were 0.5 eV from measured ones on average."}, "notes": ["In such a compound of Pt, HSE06's gap may be too wide as well as too narrow, and the levels' depths err with it.", "The remaining notes are on the crystal's structure and ground state.", "Sm is calculated as trivalent, with its 4f electrons held in the core, so their moment and levels are left out. Its PAW file is pslibrary's, regenerated with an added f projector that was set by agreement with VASP.", "Sm's empty 4f level may really lie below the conduction band, and narrow the gap.", "The gap in r²SCAN is usually too narrow, unless a real 4f level lies inside it.", "With spin–orbit coupling a gap in r²SCAN is usually too narrow, so it needn't be nearer the real one than the gap without.", "The ground state's values with spin–orbit coupling are our DFT code's without it, plus the changes that VASP finds in r²SCAN, since our DFT code can't add it with our PAW files that hold 4f electrons in the core."], "caution": "Some of these results are doubtful; see the notes after them.", "structure": {"cell": {"a": 6.683, "c": 5.915}, "sites": [["Ba", "2a", 0, 0, 0], ["Sm", "4h", 0.1734, 0.6734, 0.5], ["Pt", "2d", 0, 0.5, 0], ["O", "2b", 0, 0, 0.5], ["O", "8k", 0.3603, 0.8603, 0.256]], "relaxed_in": "r²SCAN", "starting_structure": "a measured one from the Crystallography Open Database"}, "values": {"host_band_gap_eV": 3.9, "stable_charges": [2, 0], "further_charges_may_be_stable": true, "transition_levels": [{"charges": "+2/0", "above_valence_band_eV": 1.86, "below_conduction_band_eV": 2.04}]}, "ground_state": {"method": "r²SCAN", "program": "our DFT code", "energy_above_hull_meV_per_atom": 0, "magnetic_order_without_4f_moments": "none"}, "notes_on_the_results": {"notes": ["Charges from +2 to 0 were calculated, in a supercell of 72 atoms whose images lie 11.1 Å apart. There, at one mean-value k-point, away from Γ, VASP relaxed eight defect structures with PBEsol, and then, with r²SCAN, the best at each charge that the defect held. A relaxation stops, often at its first step in the second functional, once it is predicted to gain under 4 meV more in the first or 8 meV in the second, and that gain is counted. One that runs out of steps may have up to 50 meV left. The size correction (after Kumagai and Oba) uses a static permittivity of 23 to 24 by axis. Of two sites it is on the one that is lowest at a charge of +2, by 1.75 eV in PBEsol. Its other charges were started only there, and on another site its levels may differ.", "VASP then ran HSE06 on three of the defect's structures and on the perfect cell, with the atoms held. Those are the states that were stable in r²SCAN or might become so, and the hybrid hasn't tested any other charge. The valence-band top is the perfect cell's highest level, moved by r²SCAN's step from its k-point to the true top, and the gap of 3.9 eV is HSE06's by our DFT code. These values leave out spin–orbit coupling, which narrows the ground state's gap by 0.14 eV. The 4f electrons of Sm are held in the core, so any band edge, level or trapping that they would bring is left out.", "As the Fermi level rises through the gap, the defect's charge goes from +2 to 0. (+2/0) lies 1.86 eV above the valence-band top and 2.04 eV below the conduction-band bottom. It takes more than one electron at once (negative U), and there the charge +1 lies 0.78 eV higher. No negative state was found to be stable in the gap.", "Counting from the valence-band top, the study from r²SCAN's energies, in the same gap, has (+2/0) at 1.76 eV.", "At a charge of +2, its 4 nearest Sm (at first 2.47 Å away) move about 0.15 Å outwards, its 2 nearest Ba (at first 2.96 Å away) move about 0.1 Å outwards, and its 8 nearest O (at first 2.96 Å away) move about 0.15 Å inwards. At a charge of 0, one O atom nearby moves 2.8 Å, into the empty site (so that the vacancy is then on that atom's site), and then has 4 Sm at 2.43 to 2.53 Å, 2 Ba at 2.89 to 3.10 Å and 4 O at 2.92 to 2.96 Å.", "No run was made at a negative charge, since the search stops where PBEsol shows no level of the defect's own for more electrons, so such a state isn't ruled out.", "At a charge of 0 the vacancy has moved from the site that is named to a neighbouring one, which may be of another kind. Only the nearest neighbours are listed, so longer bonds may be left out.", "The remaining notes are on the crystal's structure and ground state.", "The ground state's band edges weren't searched for again with spin–orbit coupling, so its gap with that may be too wide."]}, "run_times": {"this_property": ["Our DFT code, r²SCAN single point (18 atoms, 36 k-points): 8 s on 4 vCPUs (AMD EPYC).", "Our DFT code, HSE06 single point with band energies (18 atoms, 36 k-points, bands at 3 k-points): 2.1 min on 16 vCPUs (AMD EPYC).", "Our DFT code, r²SCAN single point with band energies (18 atoms, 5×5×5 k-mesh, bands at 4 k-points): 15 s on 4 vCPUs (AMD EPYC).", "Our DFT code, r²SCAN DFPT Γ-point phonons, permittivity and Born charges with their ground state (18 atoms, 36 k-points, 128-point k-mesh for the field's response in a reduced basis): 4.1 min on 16 vCPUs (AMD EPYC).", "pydefect, finite-size charge corrections, 10 runs: 2 to 3 s each on 4 vCPUs, summing to 21 s.", "Its runs, timed or not, include those on the perfect crystal, and the semilocal search for the defect's structures."]}}